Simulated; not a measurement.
{"formula": "InAl3P4", "space_group": "P-43m", "property": "a dopant's or impurity's charge states, levels and formation energy", "of": {"defect": "Se on P's site"}, "series": ["Guests on P's site in InAl3P4 (P-43m)", "Se on P's site in different crystals"], "results": {"r²SCAN": {"method": {"name": "r²SCAN supercell at one k-point, searched from several starting structures in PBEsol, corrected for its size, and set against HSE06's band edges, with the energies of the states that are stable or nearly so from a larger supercell of 96 atoms", "program": "VASP 6.6.1 for the supercells and the alignment of the band edges, and our DFT code for the host's permittivities, gap in HSE06 and competing phases, with our own scripts for the search, the relaxations and the size correction", "known_error": "As it's run here, 16 levels of single donors were 0.12 eV from measured ones on average, or 39% of their mean depth. It gave no value for 4 more, which may be the harder ones. The tests of the method as it's run here weren't blind: the calculation, and our rules for which values count, were refined after results on those cases had been seen, though nothing was fitted to them. With earlier builds and no larger supercell, a blind test missed our pass mark on 20 donors, whose depths were 0.15 eV from measured ones on average (75% of the mean depth). Formation energies were checked only for 8 interstitial 3d metals in Si, and were 0.43 eV (16%) from measured ones on average, and mostly too low.", "formation_energies": "They are VASP's, all shifted by under 0.01 eV, which is our DFT code's difference from it on single points at a charge of +1, each with its own elements. That is because VASP's PAW files here are lighter."}, "values": {"host_band_gap_in_HSE06_eV": 2.4, "stable_charges": [1, 0], "further_charges_may_be_stable": true, "transition_levels": [{"charges": "+1/0", "rests_on": "a hydrogen-like model with r²SCAN's band mass", "above_valence_band_eV": 2.32, "below_conduction_band_eV": 0.08, "kind": "shallow donor"}], "formation_energy_with_fermi_level_at_valence_band_top_eV": {"+1": -0.94, "0": 1.39}, "formation_energy_with_fermi_level_in_mid_gap_eV": 0.26, "growth_for_these_energies": {"favours_the_defect": "most", "chemical_potentials_from_elements_at_0_K_eV": {"Se": -0.83, "P": -0.22}, "in_equilibrium_with": ["the phases into which the crystal would decompose, in its place", "solid InP from the Materials Project", "solid InSe from the Materials Project"]}}, "bader_charges": {"method": "Bader's partition of r²SCAN's density in our DFT code, on VASP's structures and spins, in units of e. They are usually much smaller than formal charges.", "by_the_cell's_charge": {"+1": {"guest": -1.41, "atom_that_it_replaces": -1.89, "nearest_neighbours": [{"element": "In", "count": 1, "mean_charge": 0.99, "in_the_perfect_crystal": 0.95}, {"element": "Al", "count": 3, "mean_charge": 2.2, "in_the_perfect_crystal": 2.2}]}}}, "second_code": {"method": "Our DFT code repeated the stable states in r²SCAN as single points on VASP's structures and spins, with its own PAW files and its own energies of the elements. It then searched each for a lower electronic state, with the spin free and the atoms held. The structures, the band edges, any change in a larger supercell and any hydrogen-like estimate are taken from the first calculation, so those aren't checked.", "formation_energy_from_the_elements_in_mid_gap": {"VASP_eV": -0.35, "dft_eV": -0.35, "difference_as_percent": 1.1}, "search_by_charge": {"+1": "It found no state more than 0.05 eV lower."}}}, "HSE06": {"method": {"name": "HSE06 supercell at one k-point, with the atoms relaxed from where r²SCAN left them after a search in PBEsol, and corrected for its size, with r²SCAN's changes of energy in a larger supercell of 96 atoms", "program": "Our DFT code, after the semilocal runs in VASP 6.6.1, with our own scripts for the search, the relaxations and the size correction", "known_error": "As it's run here, 19 levels of single donors were 0.10 eV from measured ones on average, or 32% of their mean depth. It gave no value for 1 more, which may be the harder ones. The tests of the method as it's run here weren't blind: the calculation, and our rules for which values count, were refined after results on those cases had been seen, though nothing was fitted to them. With an earlier build of VASP, no larger supercell and the atoms held, a blind test missed our pass mark on 20 donors, whose depths were 0.13 eV from measured ones on average (59% of the mean depth)."}, "values": {"host_band_gap_eV": 2.4, "stable_charges": [1, 0], "further_charges_may_be_stable": true, "transition_levels": [{"charges": "+1/0", "rests_on": "a hydrogen-like model with r²SCAN's band mass", "above_valence_band_eV": 2.32, "below_conduction_band_eV": 0.08, "kind": "shallow donor"}]}}, "DD-RSH-CAM": {"method": {"name": "DD-RSH-CAM supercell at one k-point, with the atoms relaxed from where r²SCAN left them after a search in PBEsol, and corrected for its size, with r²SCAN's changes of energy in a larger supercell of 96 atoms", "program": "Our DFT code, after the semilocal runs in VASP 6.6.1, with our own scripts for the search, the relaxations and the size correction", "known_error": "As it's run here, 20 levels of single donors were 0.15 eV from measured ones on average, or 50% of their mean depth, and mostly too deep. The tests of the method as it's run here weren't blind: the calculation, and our rules for which values count, were refined after results on those cases had been seen, though nothing was fitted to them. With an earlier build of VASP, no larger supercell and the atoms held, a blind test missed our pass mark on 17 donors, whose depths were 0.19 eV from measured ones on average (79% of the mean depth)."}, "values": {"host_band_gap_eV": 2.55, "stable_charges": [1, 0], "further_charges_may_be_stable": true, "transition_levels": [{"charges": "+1/0", "rests_on": "a hydrogen-like model with r²SCAN's band mass", "above_valence_band_eV": 2.47, "below_conduction_band_eV": 0.08, "kind": "shallow donor"}]}}}, "agreement": "The functionals r²SCAN, HSE06 and DD-RSH-CAM agree that this defect can turn positive (a donor level), and that it is stable at a charge of +1 and 0. A level counts here however deep it is, and needn't dope the crystal. Further charges may be stable in each. The one level that can be compared is (+1/0): r²SCAN, HSE06 and DD-RSH-CAM make it shallow by the same hydrogen-like model, and differ by under 1% of the gap. These results aren't independent: the hybrids start from r²SCAN's structures and spins, or from each other's, and try no other charge, and r²SCAN takes HSE06's band edges.", "formation_energy_from_the_elements_in_mid_gap": {"about": "The guest comes from its element at 0 K, and any atom that it replaces returns to its own, so no compound limits their chemical potentials. The Fermi level is in the middle of HSE06's gap, and each method has its own lowest charge there. The elements have r²SCAN's structures and magnetic orders in each method, but for weak moments and moves worth under 0.05 eV, and any change that r²SCAN found in a larger supercell is added in each. Unless it's noted otherwise, the r²SCAN and rev-vdW-DF2 values are VASP's, shifted by our DFT code's difference from it on single points in r²SCAN. The HSE06 value comes from the same code and supercells as its levels, with no dispersion forces. The rev-vdW-DF2 value comes from single points in VASP on r²SCAN's structures and spins, at each charge within 0.5 eV of the lowest in r²SCAN. HSE06's and rev-vdW-DF2's formation energies haven't been checked against measurements.", "r²SCAN": {"program": "VASP, shifted towards our DFT code", "charge": 1, "energy_eV": -0.35}, "HSE06": {"program": "our DFT code", "charge": 1, "energy_eV": -0.34, "by_charge_with_fermi_level_at_valence_band_top_eV": {"+1": -1.54}}, "rev-vdW-DF2": {"program": "VASP, shifted towards our DFT code", "charge": 1, "energy_eV": -0.23}, "agreement": {"on_the_sign": "they agree", "spread_eV": 0.12, "spread_as_percent_of_the_mean_size": 39}}, "explaining_quantities": {"about": "These are for the first supercell, and the charges that came out stable, except those whose energy is only an estimate. Each functional relaxes from the last one's structure, and stops once it's predicted to gain under 8 meV more (16 in r²SCAN, after its first step), so distances may be a few hundredths of an Å off its own minimum, or still the last one's. One k-point can split bonds that should be equal, by as much as 6% for a soft centre in a narrow gap, and so a splitting of that size doesn't show a real distortion. A guest's move off its site may be false too. Orbitals are Kohn–Sham ones at the supercell's one k-point, which misses the band edges, and count from that functional's own valence-band top with no correction for the cell's charge, so they aren't transition levels. The nearest atoms needn't all be bonded.", "host_band_edges_on_r²SCAN's_structure_with_the_mean_potentials_aligned": {"r²SCAN": {"valence_band_top_eV": 0.0, "conduction_band_bottom_eV": 2.06}, "HSE06": {"valence_band_top_eV": -0.28, "conduction_band_bottom_eV": 2.12}}, "host_static_permittivity_in_r²SCAN_principal_values": [10.2, 10.2, 10.2], "r²SCAN": {"moments_and_shares": "within VASP's atomic spheres", "nearest_atoms_of_the_replaced_atom_Å": {"Al": [2.38, 2.38, 2.38], "In": [2.52]}, "by_charge": {"+1": {"no_atom_moved_in_this_functional": true, "nearest_atoms_Å": {"Al": [2.52, 2.52, 2.53], "In": [2.68]}, "guest_off_its_site_Å": 0.02, "largest_move_of_a_host_atom_Å": 0.18, "the_cell's_moment_μB": 0, "highest_filled_orbital": {"eV": -0.5, "percent_on_the_guest": 1}, "lowest_empty_orbital": {"eV": 2.33, "percent_on_the_guest": 5}}}}, "HSE06": {"moments_and_shares": "Hirshfeld's and Voronoi's, in our DFT code", "nearest_atoms_of_the_replaced_atom_Å": {"Al": [2.38, 2.38, 2.38], "In": [2.52]}, "by_charge": {"+1": {"no_atom_moved_in_this_functional": true, "nearest_atoms_Å": {"Al": [2.52, 2.52, 2.53], "In": [2.68]}, "guest_off_its_site_Å": 0.02, "largest_move_of_a_host_atom_Å": 0.18, "the_cell's_moment_μB": 0, "highest_filled_orbital": {"eV": -0.55, "percent_on_the_guest": 1}, "lowest_empty_orbital": {"eV": 2.71, "percent_on_the_guest": 2}}}}, "DD-RSH-CAM": {"moments_and_shares": "Hirshfeld's and Voronoi's, in our DFT code", "nearest_atoms_of_the_replaced_atom_Å": {"Al": [2.38, 2.38, 2.38], "In": [2.52]}, "by_charge": {"+1": {"no_atom_moved_in_this_functional": true, "nearest_atoms_Å": {"Al": [2.52, 2.52, 2.53], "In": [2.68]}, "guest_off_its_site_Å": 0.02, "largest_move_of_a_host_atom_Å": 0.18, "the_cell's_moment_μB": 0, "highest_filled_orbital": {"eV": -0.54, "percent_on_the_guest": 1}, "lowest_empty_orbital": {"eV": 2.87, "percent_on_the_guest": 2}}}}}, "structure": {"host": {"relaxed_in": "r²SCAN", "relaxed_by": "our DFT code", "cell": {"a": 5.579}, "sites": [["In", "1a", 0, 0, 0], ["Al", "3c", 0, 0.5, 0.5], ["P", "4e", 0.261, 0.261, 0.261]], "starting_structure": "an ordered model of a disordered alloy, made by putting other elements into a structure from the Materials Project or the Crystallography Open Database and relaxing it with the learned potential PET-OMat"}, "defect_in_r²SCAN": {"supercell_vectors_Å": [[-5.579, -5.579, 5.579], [-5.579, 5.579, 5.579], [-5.579, 0.0, -11.159]], "the_16_nearest_atoms_from_the_guest_by_charge_Å": {"+1": [["Al", 1.43, 1.42, -1.52], ["Al", -1.52, 1.42, 1.43], ["Al", 1.43, -1.52, 1.43], ["In", -1.55, -1.55, -1.55], ["P", 0.03, 2.67, 2.68], ["P", 2.68, 2.68, 0.03], ["P", 2.69, 0.02, 2.69], ["P", 0.0, 2.69, -2.9], ["P", -2.91, 2.69, 0.0], ["P", 2.7, -0.01, -2.9], ["P", 2.7, -2.91, 0.0], ["P", -2.91, -0.01, 2.7], ["P", 0.0, -2.91, 2.7], ["P", 0.04, -2.91, -2.91], ["P", -2.91, 0.03, -2.91], ["P", -2.91, -2.91, 0.04]]}}}, "notes": {"on all the methods": ["Charges from +1 to −1 were calculated, in a supercell of 48 atoms whose images lie 9.7 Å apart. There, at one mean-value k-point, away from Γ, VASP relaxed 16 defect structures with PBEsol, and then, with r²SCAN, the best at each charge that the defect held. A relaxation stops, often at its first step in the second functional, once it is predicted to gain under 4 meV more in the first or 8 meV in the second (16 after its first step), and that gain is counted. One that runs out of steps may have up to 50 meV left. The size correction (after Kumagai and Oba) uses a static permittivity of 10.2. Of the structures in PBEsol, 4 began from random distortions, at a charge of +1. Where PBEsol left other forms near the best there, the lowest few were relaxed in r²SCAN too. That stage found no clearly lower state that is counted.", "At a charge of +1, it has 3 Al at 2.52 Å and 1 In at 2.68 Å, where P had 3 Al at 2.38 Å and 1 In at 2.52 Å.", "At a charge of −1 the extra electrons spread widely from each of the search's usual starting structures that settled in PBEsol, whose conduction band lies too low. So four distorted starting structures were relaxed again at a k-point where that band lies 0.52 eV higher. The lowest structure that kept those electrons localised wasn't the best at that charge back at the usual k-point. A DX centre isn't ruled out.", "Only the nearest neighbours are listed, so longer bonds may be left out.", "Every value leaves out spin–orbit coupling, which in r²SCAN narrows the host's gap by 0.04 eV (2%).", "The host was relaxed with its symmetry kept. On a coarser k-mesh that both codes took, VASP's gap with the supercell's PAW files differs from our DFT code's in HSE06 by +0.001 eV (+0.1%), and in DD-RSH-CAM by +0.004 eV (+0.1%).", "DD-RSH-CAM's share of exact exchange comes from the electronic permittivity in r²SCAN, and wasn't made self-consistent. Fitted to the screening in the random-phase approximation on r²SCAN's bands, its inverse range is 1.23 Å⁻¹.", "The search can still miss a lower structure. In 91 settled defects of a random sample, twelve further random starting structures at each charge that they held lowered the least energy at some Fermi level by over 0.1 eV in 11, in r²SCAN's first supercell. The median of those falls was 0.4 eV (17% of the gap), and the largest 1.9 eV. Counting unstable charges too, 27 of 424 states fell by over 0.1 eV. This record's values include no such further random structures.", "To scale any error here, 0.1 eV is 4.2% of this crystal's gap in HSE06. The tests and other runs of ours that the methods' notes cite mostly used earlier builds of the programs."], "on r²SCAN": ["Aligned by the mean electrostatic potential, HSE06's valence-band top lies 0.28 eV below r²SCAN's, and its conduction-band bottom 0.06 eV above r²SCAN's, whose gap is 2.06 eV with the supercell's settings. Unless it is said below, a deep level stays put while those edges move, so its depth changes by that edge's shift.", "With r²SCAN, VASP also relaxed the states that are stable or nearly so in a larger supercell, of 96 atoms whose images lie 13.7 Å apart, and corrected them likewise. That changed their energies by 0.00 eV at +1. The results include those changes, while the structures are the first cell's. Any other charge takes the change of the nearest one that was repeated. Counting from the valence-band top, the first cell alone gave (+1/0) shallow, about 0.078 eV from the conduction-band bottom by a hydrogen-like model.", "The level (+1/0) is shallow: no deeper state of its electron was found by a search that began in PBEsol, and a hydrogen-like model with a calculated band mass of 0.6 free-electron masses binds it by roughly 0.078 eV.", "These energies put the crystal 12 meV per atom above its competing phases of other formulas, which is within the functional's error, so it is taken as level with them, which narrows the chemical potentials' range or fixes them.", "With the Fermi level less than 0.94 eV above the valence-band top its energy is below zero, so it would form until it had pushed the Fermi level back.", "HSE06 often makes so wide a gap too narrow, by a few tenths of an eV or, in the widest, by over 2 eV, so levels may lie further from one edge or both than is given, and one just inside the true gap may be missed. The edges' error also passes into the formation energies of charged states, and of those with a shallow or localised carrier.", "The chemical potentials rest on energies at 0 K in r²SCAN, by our DFT code, of the elements, the host and any competing phases, each relaxed within its symmetry and searched for lower magnetic states in small cells. Those phases were picked from lists of known and predicted crystals by earlier calculations and learned potentials' estimates, so one may have been missed. Unmeasured cells that seem to be only the host with a little of the guest weren't counted.", "The formation energy depends only on the difference between the two chemical potentials, and other pairs may give the same."], "on HSE06": ["Our DFT code then relaxed the perfect cell and two of the defect's structures in HSE06, on the same lattice. The perfect cell's atoms moved by up to 0.01 Å, which gained 0.00 eV, and the defect's structures were given the same moves beforehand. The valence-band top and the gap of 2.40 eV are HSE06's by our DFT code for the crystal's own cell, whose atoms were relaxed likewise, but on a k-mesh and with its symmetry kept. That hardly changed the gap.", "At each structure's end our DFT code searched for a lower electronic state, with the net spin free. The atoms were held in that search, so it can miss a state that is lower only once they have moved. For the states that count it found none more than 0.03 eV lower.", "With r²SCAN, VASP also relaxed the states that are stable or nearly so in a larger supercell, of 96 atoms whose images lie 13.7 Å apart, and corrected them likewise. That changed their energies by 0.00 eV at +1. HSE06 wasn't run in that cell, and its energies at those charges are given the same changes. Any other charge takes the change of the nearest one that was repeated.", "As the Fermi level rises through the gap, the defect's charge goes from +1 to 0. (+1/0) is shallow: no deeper state of its electron was found, and a hydrogen-like model with a calculated band mass of 0.6 free-electron masses binds it by roughly 0.078 eV. No negative state was found to be stable in the gap.", "Counting from the valence-band top, the study from r²SCAN's energies, in the same gap, has (+1/0) shallow, about 0.078 eV from the conduction-band bottom by a hydrogen-like model.", "In HSE06 some of the charge is in a band at a charge of 0, so that state is left out.", "The defect's own relaxation in HSE06 gained 0.00 eV at +1.", "These further numbers aren't settled. A state at a charge of 0 isn't counted, since some of the charge is in a band. If it is counted, then by HSE06's own states, at +1 and 0, (+1/0) lies 0.02 eV inside the conduction band. The energy of so spread an electron depends on the cell. At its one k-point, the perfect crystal's lowest empty level lies 0.42 eV above the conduction-band bottom, and the electron gains up to 0.13 eV by exchange with itself.", "A shallow level's depth isn't the hybrid's own, since the model takes the mass and permittivity that the study in r²SCAN used. HSE06 often makes so wide a gap too narrow, by a few tenths of an eV or, in the widest, by over 2 eV, so levels may lie further from one edge or both than is given, and one just inside the true gap may be missed."], "on DD-RSH-CAM": ["Our DFT code then relaxed the perfect cell and two of the defect's structures in DD-RSH-CAM, on the same lattice. The perfect cell's atoms hardly moved. The valence-band top and the gap of 2.55 eV are DD-RSH-CAM's by our DFT code for the crystal's own cell, whose atoms were relaxed likewise, but on a k-mesh and with its symmetry kept. That hardly changed the gap. DD-RSH-CAM's share of exact exchange falls from 100% at short range to 13% at long range, which is the inverse of the crystal's electronic permittivity, and is half way between at 0.4 Å.", "At each structure's end our DFT code searched for a lower electronic state, with the net spin free. The atoms were held in that search, so it can miss a state that is lower only once they have moved. For the states that count it found none more than 0.03 eV lower.", "With r²SCAN, VASP also relaxed the states that are stable or nearly so in a larger supercell, of 96 atoms whose images lie 13.7 Å apart, and corrected them likewise. That changed their energies by 0.00 eV at +1. DD-RSH-CAM wasn't run in that cell, and its energies at those charges are given the same changes. Any other charge takes the change of the nearest one that was repeated.", "As the Fermi level rises through the gap, the defect's charge goes from +1 to 0. (+1/0) is shallow: no deeper state of its electron was found, and a hydrogen-like model with a calculated band mass of 0.6 free-electron masses binds it by roughly 0.078 eV. No negative state was found to be stable in the gap.", "Counting from the valence-band top, the study from r²SCAN's energies, in HSE06's gap of 2.4 eV, has (+1/0) shallow, about 0.078 eV from the conduction-band bottom by a hydrogen-like model.", "In DD-RSH-CAM some of the charge is in a band at a charge of 0, so that state is left out.", "The defect's own relaxation in DD-RSH-CAM gained 0.00 eV at +1.", "These further numbers aren't settled. A state at a charge of 0 isn't counted, since some of the charge is in a band. If it is counted, then by DD-RSH-CAM's own states, at +1 and 0, (+1/0) lies 0.08 eV below the conduction-band bottom. The energy of so spread an electron depends on the cell. At its one k-point, the perfect crystal's lowest empty level lies 0.43 eV above the conduction-band bottom, and the electron gains up to 0.23 eV by exchange with itself.", "A shallow level's depth isn't the hybrid's own, since the model takes the mass and permittivity that the study in r²SCAN used."]}, "run_times": ["HSE06 single point, with a search for lower states, in our DFT code (48 atoms): 54 s on 8 vCPUs (AMD EPYC).", "HSE06 relaxation, with a search for lower states, in our DFT code, 3 runs (48 atoms): 34 to 400 s each on 8 vCPUs (AMD EPYC, Intel Xeon).", "HSE06 band edges of the host in our DFT code, 2 runs (8 atoms): 5 to 9 s each on 16 vCPUs (AMD EPYC).", "HSE06 relaxation of the host's own cell in our DFT code (8 atoms): 13 s on 8 vCPUs (AMD EPYC).", "DD-RSH-CAM single point, with a search for lower states, in our DFT code (48 atoms): 67 s on 8 vCPUs (AMD EPYC).", "DD-RSH-CAM relaxation, with a search for lower states, in our DFT code, 3 runs (48 atoms): 33 to 383 s each on 8 vCPUs (AMD EPYC, Intel Xeon).", "DD-RSH-CAM band edges of the host in our DFT code, 2 runs (8 atoms): 6 to 10 s each on 16 vCPUs (AMD EPYC).", "DD-RSH-CAM relaxation of the host's own cell in our DFT code (8 atoms): 36 s on 8 vCPUs (Intel Xeon).", "HSE06 single point of a reference in our DFT code, 2 runs (3 to 4 atoms): 9 to 17 s each on 8 vCPUs (AMD EPYC).", "r²SCAN single point, with a search for lower states, in our DFT code, 2 runs (48 atoms): 23 to 33 s each on 8 vCPUs (AMD EPYC).", "r²SCAN single point of a reference in our DFT code, 2 runs (3 to 4 atoms): 3 to 4 s each on 8 vCPUs (AMD EPYC)."]}